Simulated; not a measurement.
{"formula": "Ca2ZnSi3", "space_group": "Imm2", "property": "electric field gradients and quadrupole couplings", "method": {"name": "r²SCAN", "program": "dft", "known_error": "In our tests on 74 crystals, 83 quadrupole couplings of various elements lay typically 10% from the measured ones, and within 25% four times in five, though small ones can be far off."}, "notes": ["The gradients are for atoms at rest. Vzz is the tensor's principal value of largest size. A coupling is the size of eQVzz/h, for the isotope's tabulated quadrupole moment Q (Stone, IAEA, INDC(NDS)-0833, 2021). A site's number counts its element's sites in the structure's order."], "caution": "Some of these results are doubtful; see the notes after them.", "structure": {"cell": {"a": 4.118, "b": 4.216, "c": 14.124}, "sites": [["Ca", "2a", 0, 0, 0], ["Ca", "2b", 0, 0.5, 0.2555], ["Zn", "2a", 0, 0, 0.5884], ["Si", "2a", 0, 0, 0.4199], ["Si", "2b", 0, 0.5, 0.6689], ["Si", "2b", 0, 0.5, 0.833]], "relaxed_in": "r²SCAN", "starting_structure": "a calculated one from the Alexandria database"}, "values": {"sites": {"Ca1": {"Vzz_1e21_V_per_m2": 0.2, "asymmetry": 0.32, "isotope": "43Ca", "quadrupole_coupling_size_MHz": 0.195, "highest_NQR_line_MHz": 0.041}, "Ca2": {"Vzz_1e21_V_per_m2": -0.24, "asymmetry": 0.65, "isotope": "43Ca", "quadrupole_coupling_size_MHz": 0.236, "highest_NQR_line_MHz": 0.048}, "Zn": {"Vzz_1e21_V_per_m2": 5.42, "asymmetry": 0.16, "Vzz_axis": "along a", "isotope": "67Zn", "quadrupole_coupling_size_MHz": 16.0, "highest_NQR_line_MHz": 4.77}, "Si1": {"Vzz_1e21_V_per_m2": 2.74, "asymmetry": 0.22}, "Si2": {"Vzz_1e21_V_per_m2": -2.12, "asymmetry": 0.83}, "Si3": {"Vzz_1e21_V_per_m2": 2.29, "asymmetry": 0.7}}}, "ground_state": {"method": "r²SCAN", "program": "dft", "energy_above_hull_meV_per_atom": 39, "magnetic_order": "none"}, "notes_on_the_results": {"notes": ["At Ca1, Ca2, Si1, Si2 and Si3, a coarser mesh of k-points may change the gradient by up to a quarter, or by 0.04 × 10²¹ V/m² where it is small.", "Where the asymmetry is near 1, Vzz's sign and axis say little.", "The remaining notes are on the crystal's structure and ground state.", "The crystal lies 39 meV per atom above another structure of this formula, one built by analogy with a form of Ca₂BeSi₃, in space group Fmmm."]}, "run_times": {"this_property": ["r²SCAN single point with electric field gradients, 2 runs (6 atoms): 8 s (1,728 k-points) and 12 s (3,200 k-points) on 16 vCPUs (AMD EPYC)."]}}